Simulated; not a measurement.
{"formula": "YMg14Ti", "space_group": "Pm", "property": "Bader charges", "method": {"name": "r²SCAN, with Bader's analysis of the density", "program": "our DFT code", "known_error": "In our tests on over 100 crystals, our DFT code's and VASP's mean charges of an element differed by 0.01 e in the median, and by about 0.3 e at most, in perchlorates, where our DFT code's match a calculation with all the electrons."}, "notes": ["Sites are numbered by element in the order of the structure's list, and are given only where an element's atoms differ by 0.05 e or more.", "A Bader charge is not an oxidation state: in a salt it's usually smaller, and in an alloy it also counts how the atoms share the space.", "Our own script averages the atoms' charges, and gives any maximum of the density on a bond between two like atoms of a non-metal or metalloid to those atoms.", "Electrons between the atoms, as in an electride, count as an atom's unless the density has a maximum there.", "The remaining notes are on the crystal's structure and ground state.", "r²SCAN can give a metal moments that are too large, or that the real one lacks, and can choose the wrong order."], "structure": {"cell": {"a": 6.041, "b": 9.954, "c": 6.233, "beta": 101.53}, "sites": [["Y", "1a", 0, 0, 0], ["Mg", "1a", 0.4662, 0, 0.7945], ["Mg", "1a", 0.503, 0, 0.3177], ["Mg", "1b", 0.4531, 0.5, 0.1376], ["Mg", "1b", 0.4654, 0.5, 0.6352], ["Mg", "1b", 0.9316, 0.5, 0.9712], ["Mg", "1b", 0.938, 0.5, 0.4712], ["Mg", "2c", 0.2257, 0.2571, 0.3298], ["Mg", "2c", 0.233, 0.265, 0.8217], ["Mg", "2c", 0.7109, 0.242, 0.1505], ["Mg", "2c", 0.7272, 0.2364, 0.6473], ["Ti", "1a", 0.0026, 0, 0.4988]], "relaxed_in": "r²SCAN", "starting_structure": "a calculated one from the Alexandria database"}, "values": {"mean_charges_e": {"Y": 0.95, "Mg": 0.12, "Ti": -2.61}, "charges_of_unlike_sites_e": {"Mg1": 0.65, "Mg2": 0.66, "Mg3": -1.32, "Mg4": -1.25, "Mg5": 0.11, "Mg6": -0.14, "Mg7": 0.5, "Mg8": 0.48, "Mg9": 0.32, "Mg10": 0.18}, "mean_basin_volumes_Å3": {"Y": 22.0, "Mg": 21.3, "Ti": 47.5}}, "ground_state": {"method": "r²SCAN", "program": "our DFT code", "energy_above_hull_meV_per_atom": 53, "magnetic_order": "antiferromagnetic"}, "notes_on_the_results": {"notes": ["The remaining notes are on the crystal's structure and ground state.", "The crystal's relaxation began in space group Amm2 with 16 atoms in the primitive cell, and didn't keep that symmetry."]}, "run_times": {"this_property": ["Our DFT code, r²SCAN single point with Bader charges (32 atoms, 128 k-points, spin-polarised): 4.0 min on 16 vCPUs (AMD EPYC)."]}}